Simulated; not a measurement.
{"formula": "Ca3Pa2MgP6", "space_group": "C2/m", "property": "spin–orbit splittings at the band edges", "method": {"name": "r²SCAN with spin–orbit coupling", "program": "dft", "known_error": "In our tests on 11 semiconductors with no atom heavier than tellurium, r²SCAN's split-off energies were typically 5% under the measured ones (in Carrier and Wei, arXiv:cond-mat/0403409), while its gaps are usually too narrow, and its spin splittings have had only one test against measurement (Sakano et al., arXiv:1205.3005)."}, "notes": ["The bands, and so the gap, were made self-consistent with spin–orbit coupling, with no atom moved.", "The crystal has an inversion, which with time reversal keeps every level twofold, so no band's spins are split.", "Coordinates of k are in the reciprocal axes of the conventional cell.", "The remaining notes are on the crystal's structure and ground state.", "Few compounds of Pa have been made, so a missing competing phase is likelier than usual.", "The gap in r²SCAN is typically 20 to 30% too narrow, by our tests."], "values": {"r²SCAN_gap_without_the_coupling_eV": 1.22, "r²SCAN_gap_with_the_coupling_eV": 1.19, "valence_top_at": "Γ", "conduction_bottom_at": "zone-boundary point k = (0, 1, 0)", "valence_spin_splitting_meV": 0, "valence_spin_splitting_coefficient_α_eV_Å": 0, "conduction_spin_splitting_meV": 0, "conduction_spin_splitting_coefficient_α_eV_Å": 0}, "structure": {"cell": {"a": 6.993, "b": 12.102, "c": 7.04, "beta": 109.26}, "sites": [["Ca", "2a", 0, 0, 0], ["Ca", "4g", 0, 0.336, 0], ["Pa", "4h", 0, 0.1672, 0.5], ["Mg", "2d", 0, 0.5, 0.5], ["P", "4i", 0.2349, 0, 0.7295], ["P", "8j", 0.247, 0.3292, 0.728]], "relaxed_in": "r²SCAN", "starting_structure": "a calculated one from the Alexandria database"}, "ground_state": {"method": "r²SCAN", "program": "dft", "energy_above_hull_meV_per_atom": 30, "magnetic_order": "none"}, "notes_on_the_results": {"notes": ["Without the coupling, neither edge is a threefold level that lies clear of the other bands, so no split-off energy is given."]}, "run_times": {"this_property": ["r²SCAN+SOC single point with band energies (12 atoms, 32 k-points, with a search for the band edges over many further k-points): 37 s on 16 vCPUs (Intel Xeon)."]}}